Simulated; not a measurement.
{"formula": "MgSb", "space_group": "Pbca", "property": "relaxed structure and formation energy", "method": {"name": "r²SCAN+rVV10", "program": "dft", "known_error": "On compounds with a large volume per atom in our tests, it missed measured formation enthalpies by 0.06 eV per atom and volumes by 1.7% on average. Its competing phases and elements may have used one too. Put on one zero, their energies agreed within 0.13 meV per atom in nine of ten, but about one magnetic run in fifty ended in another state."}, "notes": ["A learned potential took the relaxation's first steps, and DFT finished it. No distortion of lower symmetry was looked for, except any that an order of spins or orbitals brings, so the crystal may be unstable against one.", "The values with spin–orbit coupling rest on a further run, with no atom moved. All the others leave it out.", "The hull is built from a list of measured and predicted phases of these elements, in the same method. Most of those were relaxed by a learned potential and then loosely by DFT, which in a few left the potential's cell as it was.", "The formation energy is relative to hcp Mg and rhombohedral Sb.", "Without spin–orbit coupling, a narrow gap in r²SCAN+rVV10 of a compound of Sb, Te, Hg or Tl can be too wide as well as too narrow."], "values": {"formation_energy_eV_per_atom": -0.366, "energy_above_hull_meV_per_atom": 44, "cohesive_energy_eV_per_atom": 2.67, "band_gap_eV": 1.15, "gap_is_direct": false, "least_direct_gap_eV": 1.42, "density_g_per_cm3": 4.29, "volume_Å3_per_atom": 28.24, "magnetic_order": "none", "formation_energy_with_spin_orbit_eV_per_atom": -0.366, "band_gap_with_spin_orbit_eV": 1.11, "least_direct_gap_with_spin_orbit_eV": 1.37, "dimensions_of_bonding": 3, "is_polar": false, "nearest_neighbours_Å": {"Mg–Sb": 2.84}, "neighbours": {"Mg": "4 Sb at 2.84 to 2.92 Å and 3 Mg (1 at 3.23 and 2 at 3.63 Å)", "Sb": "4 Mg at 2.84 to 2.92 Å and 1 Sb at 2.85 Å"}, "lowest_mixture_of_other_formulas": [{"formula": "Mg3Sb2", "space_group": "Ia-3", "share_of_atoms": 0.833, "formation_energy_eV_per_atom": -0.492, "structure_is_from": "the Materials Project"}, {"formula": "Sb", "share_of_atoms": 0.167}], "energy_above_that_mixture_meV_per_atom": 44}, "structure": {"cell": {"a": 6.295, "b": 8.444, "c": 8.501}, "sites": [["Mg", "8c", 0.0302, 0.1227, 0.1439], ["Sb", "8c", 0.1534, 0.5742, 0.9016]], "relaxed_in": "r²SCAN+rVV10", "before_relaxation": {"source": "a guess, made by putting other elements into another crystal's structure, and relaxing or resizing it with learned potentials", "space_group": "Pbca", "cell": {"a": 6.278, "b": 8.468, "c": 8.596}, "sites": [["Mg", "8c", 0.0362, 0.1277, 0.1386], ["Sb", "8c", 0.1526, 0.5691, 0.8975]]}}, "notes_on_the_results": {"notes": ["The Mg₃Sb₂ in the mixture lies 7 meV per atom below its usual form, which is in space group P-3m1 (COD 1539534).", "Learned potentials relaxed some other structures of this formula and put them higher, and DFT didn't calculate them. The nearest are in space groups Pmmn and R-3m, and are estimated to lie about 105 and 110 meV per atom higher.", "The relaxed crystal is itself among the listed phases, one built by analogy with a form of ZnSb.", "No moments survive from a start with parallel spins.", "The band gap is indirect, from the zone-boundary point k = (0.5, 0, 0) to a point near k = (0.27, 0.27, 0.11). The least direct gap lies at a point near k = (0.33, 0.19, 0.11). Here k is in the reciprocal axes of the conventional cell."]}, "run_times": {"relaxation_and_ground_state": ["The learned potential PET-MAD, first guess at the structure, which DFT may not use (16 atoms): 12 s on 4 vCPUs (Intel Xeon).", "r²SCAN+rVV10 single point, 2 runs (16 atoms): 13 s (16 k-points) and 37 s (24 k-points, spin-polarised) on 4 vCPUs (AMD EPYC).", "r²SCAN+rVV10 single point (16 atoms, 96 k-points): 15 s on 16 vCPUs (Intel Xeon).", "r²SCAN+rVV10 relaxation (16 atoms, 24 k-points, 6 steps): 12 s on 16 vCPUs (AMD EPYC).", "r²SCAN+rVV10 single point with band energies, 4 runs (16 atoms, 24 k-points): from 9 s (bands at 30 k-points) to 20 s (bands at 55 k-points) on 16 vCPUs (AMD EPYC), summing to 55 s.", "r²SCAN+rVV10 single point with band energies (16 atoms, 24 k-points, bands at 15 k-points): 14 s on 4 vCPUs (AMD EPYC).", "r²SCAN+rVV10+SOC single point with band energies (16 atoms, 16 k-points, bands at 15 k-points): 20 s on 16 vCPUs (AMD EPYC).", "Together these used 32 vCPU-minutes."]}}